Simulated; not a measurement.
{"material": "amorphous Zr₀.₈B₀.₂O₁.₆₃N₀.₁₈ on monolayer MoS₂", "family": "amorphous insulators on monolayer channels", "design": {"channel": "MoS2", "host": "Zr", "guest": "B", "share": 0.2, "nitrogen": 0.1}, "what": "one cell of amorphous Zr₀.₈B₀.₂O₁.₆₃N₀.₁₈", "formula": "Zr30B7N7O60", "method": "Quenched from the melt with the learned potential PET-MAD, which also gave the vibrations, and relaxed with its cell in r²SCAN (our DFT code). The gap with vibrations is from one snapshot, so its difference from the gap at rest is noisy. A gap is at Γ. It passes over one filled level for every 20 anions, and up to as many empty ones that are spread over fewer than ten atoms. The optical permittivity is from r²SCAN in VASP.", "check_against_measurements": {"summary": "This method failed its check, against 20 barriers for holes by photoemission on MoS₂ and WS₂ of one or more layers. A change of insulator was 1.31 eV off (root mean square), where 0.5 was allowed and predicting no change gives 1.28. The values were 1.0 eV off, and the worst, one each of TiO₂ and ZnO, 2.5 eV. Three changes of channel on silica were 0.95 eV off, against 0.57. Six conduction edges by internal photoemission were from 0.4 eV too low to 1.4 eV too high. These figures are from before hydrogen was tethered to the anions in the melt. The channel's gap, which the barrier for electrons subtracts, is unchecked, as are the density, the permittivity and the bonds.", "properties": {}}, "caveats": ["By our own rule, a cell is partly crystallised if its cations' strongest Bragg peak is over half a perfect crystal's. Glassy ones have 0.15 to 0.4 of it, and some lie between.", "The hybrid's gaps of these glasses can miss those of real films by about 2 eV either way. Silica's is 9.9 eV against a measured 8.9 (Afanas'ev and Stesmans, 2000)."], "quench_ps": 13.8, "partly_crystallised": false, "density_g_cm3": 5.046, "optical_permittivity_zz": 4.712, "gap_ev": {"r2scan": 3.644, "hse06": 4.573, "dielectric_dependent_pbe0": 5.005, "dielectric_dependent_pbe0_with_vibrations": 5.01}, "cations": {"B": {"anions_around": 3.143, "median_bond_angstrom": 1.391}, "Zr": {"anions_around": 6.667, "median_bond_angstrom": 2.15}}, "largest_force_left_ev_angstrom": 0.035, "structure_from_learned_potential": {"lattice_angstrom": [[10.884, 0.0, 0.0], [0.0, 10.884, 0.0], [0.0, 0.0, 10.884]], "sites_fractional": [["O", 0.2853, 0.905, 0.7997], ["O", 0.6611, 0.6147, 0.2039], ["Zr", 0.2084, 0.9748, 0.6228], ["O", 0.3982, 0.0323, 0.6558], ["B", 0.9655, 0.8072, 0.7644], ["Zr", 0.2587, 0.8432, 0.9793], ["O", 0.3044, 0.0246, 0.4511], ["O", 0.8296, 0.8842, 0.1054], ["Zr", 0.4516, 0.0379, 0.1315], ["O", 0.8036, 0.8694, 0.5737], ["O", 0.0078, 0.2941, 0.4843], ["O", 0.1755, 0.1264, 0.7497], ["Zr", 0.002, 0.8158, 0.124], ["O", 0.6411, 0.4063, 0.3967], ["O", 0.0442, 0.907, 0.7622], ["Zr", 0.0033, 0.8177, 0.4633], ["Zr", 0.0773, 0.5196, 0.0801], ["O", 0.5158, 0.6337, 0.4431], ["Zr", 0.329, 0.5607, 0.3437], ["O", 0.8162, 0.7388, 0.4117], ["Zr", 0.1101, 0.3163, 0.6596], ["O", 0.3376, 0.2973, 0.9007], ["B", 0.4392, 0.7334, 0.4682], ["B", 0.7693, 0.86, 0.4413], ["O", 0.768, 0.552, 0.8467], ["Zr", 0.694, 0.8777, 0.9277], ["O", 0.8593, 0.952, 0.3804], ["O", 0.0614, 0.8432, 0.2911], ["Zr", 0.8661, 0.3923, 0.8227], ["O", 0.9423, 0.4421, 0.651], ["O", 0.635, 0.7647, 0.7592], ["Zr", 0.4874, 0.6682, 0.0676], ["O", 0.0483, 0.6367, 0.452], ["B", 0.2902, 0.3742, 0.5091], ["O", 0.3326, 0.7326, 0.4025], ["O", 0.2916, 0.0326, 0.2314], ["Zr", 0.6044, 0.2463, 0.2916], ["B", 0.2601, 0.3374, 0.992], ["O", 0.8596, 0.4906, 0.3866], ["O", 0.7078, 0.5356, 0.5804], ["O", 0.7344, 0.1635, 0.1808], ["Zr", 0.7795, 0.664, 0.7012], ["Zr", 0.3623, 0.1054, 0.8253], ["O", 0.9243, 0.6347, 0.1307], ["Zr", 0.6948, 0.5957, 0.3782], ["O", 0.9569, 0.1161, 0.2146], ["N", 0.4936, 0.2298, 0.1353], ["Zr", 0.0457, 0.4671, 0.373], ["N", 0.0925, 0.9507, 0.0238], ["O", 0.5475, 0.0612, 0.3022], ["N", 0.9728, 0.7036, 0.6834], ["N", 0.6479, 0.0217, 0.628], ["Zr", 0.1436, 0.6196, 0.6223], ["Zr", 0.4496, 0.8075, 0.7507], ["O", 0.3192, 0.0457, 0.9952], ["O", 0.2066, 0.2689, 0.079], ["N", 0.388, 0.699, 0.9052], ["O", 0.525, 0.945, 0.8654], ["O", 0.5307, 0.1935, 0.8418], ["Zr", 0.9788, 0.0651, 0.8458], ["O", 0.8629, 0.8087, 0.8427], ["O", 0.1511, 0.1422, 0.3353], ["O", 0.5058, 0.4923, 0.9662], ["Zr", 0.5627, 0.321, 0.989], ["Zr", 0.6929, 0.145, 0.7661], ["N", 0.1937, 0.4633, 0.4986], ["O", 0.7902, 0.0424, 0.8944], ["O", 0.4144, 0.5565, 0.1924], ["O", 0.5348, 0.2093, 0.4826], ["O", 0.3186, 0.6513, 0.6869], ["Zr", 0.129, 0.107, 0.1271], ["O", 0.2809, 0.2759, 0.5841], ["Zr", 0.5134, 0.0174, 0.4955], ["B", 0.7723, 0.9843, 0.6234], ["O", 0.8596, 0.0602, 0.6736], ["Zr", 0.7351, 0.9845, 0.2285], ["N", 0.9336, 0.4362, 0.9874], ["Zr", 0.8227, 0.3642, 0.5165], ["O", 0.6601, 0.7093, 0.9994], ["O", 0.1341, 0.701, 0.0316], ["O", 0.0536, 0.0056, 0.5176], ["Zr", 0.9661, 0.1219, 0.3997], ["O", 0.972, 0.2406, 0.7671], ["O", 0.9936, 0.1769, 0.9963], ["Zr", 0.7724, 0.5633, 0.0529], ["O", 0.6103, 0.948, 0.0935], ["O", 0.7434, 0.2811, 0.9104], ["O", 0.1722, 0.4667, 0.7501], ["O", 0.4664, 0.4432, 0.71], ["O", 0.7965, 0.21, 0.4114], ["O", 0.7108, 0.3914, 0.1142], ["O", 0.6531, 0.8912, 0.3957], ["B", 0.2508, 0.0654, 0.3467], ["O", 0.3914, 0.8319, 0.1095], ["O", 0.1664, 0.5377, 0.249], ["Zr", 0.5474, 0.3807, 0.5663], ["O", 0.9947, 0.3756, 0.2102], ["O", 0.395, 0.4026, 0.4408], ["O", 0.465, 0.8234, 0.5523], ["Zr", 0.3508, 0.522, 0.8295], ["O", 0.7081, 0.305, 0.66], ["O", 0.1666, 0.8052, 0.5676], ["Zr", 0.8768, 0.2751, 0.1037], ["O", 0.2366, 0.4639, 0.9885]]}, "structure_after_r2scan": {"lattice_angstrom": [[10.953, -0.285, -0.208], [-0.285, 10.652, 0.114], [-0.208, 0.114, 10.929]], "sites_fractional": [["O", 0.2971, 0.913, 0.7974], ["O", 0.6726, 0.6111, 0.2004], ["Zr", 0.2027, 0.9905, 0.6267], ["O", 0.3925, 0.0551, 0.6577], ["B", 0.9795, 0.8119, 0.7639], ["Zr", 0.2615, 0.8404, 0.9734], ["O", 0.2913, 0.0278, 0.4501], ["O", 0.8318, 0.8749, 0.1002], ["Zr", 0.4491, 0.0199, 0.1488], ["O", 0.7741, 0.8622, 0.5744], ["O", 0.9977, 0.2946, 0.4847], ["O", 0.1736, 0.1382, 0.7609], ["Zr", 0.0048, 0.8126, 0.1087], ["O", 0.6406, 0.4129, 0.3919], ["O", 0.0584, 0.9167, 0.7563], ["Zr", 0.0188, 0.8236, 0.4466], ["Zr", 0.0774, 0.5093, 0.0774], ["O", 0.5146, 0.623, 0.4579], ["Zr", 0.3317, 0.5597, 0.3422], ["O", 0.8454, 0.7294, 0.4383], ["Zr", 0.1022, 0.3184, 0.6633], ["O", 0.3412, 0.3065, 0.9175], ["B", 0.4478, 0.7309, 0.4743], ["B", 0.7769, 0.8428, 0.4426], ["O", 0.7728, 0.5529, 0.8387], ["Zr", 0.7071, 0.8696, 0.9276], ["O", 0.8528, 0.949, 0.3849], ["O", 0.0625, 0.8603, 0.2752], ["Zr", 0.8559, 0.3885, 0.8155], ["O", 0.9405, 0.4413, 0.6489], ["O", 0.6423, 0.7689, 0.7642], ["Zr", 0.5028, 0.683, 0.0772], ["O", 0.0621, 0.644, 0.4459], ["B", 0.2768, 0.3708, 0.5111], ["O", 0.3432, 0.734, 0.4023], ["O", 0.2868, 0.0436, 0.2324], ["Zr", 0.6165, 0.242, 0.2921], ["B", 0.2625, 0.3499, 0.0009], ["O", 0.8593, 0.4955, 0.3882], ["O", 0.7089, 0.5385, 0.5782], ["O", 0.7265, 0.1385, 0.1733], ["Zr", 0.7843, 0.6737, 0.6947], ["Zr", 0.3536, 0.1202, 0.8309], ["O", 0.9317, 0.6251, 0.1324], ["Zr", 0.6975, 0.6087, 0.3763], ["O", 0.9487, 0.1075, 0.209], ["N", 0.4974, 0.2155, 0.1388], ["Zr", 0.0398, 0.4689, 0.3698], ["N", 0.0963, 0.9563, 0.0142], ["O", 0.5563, 0.038, 0.3144], ["N", 0.9793, 0.7036, 0.6911], ["N", 0.6394, 0.033, 0.6126], ["Zr", 0.1466, 0.6247, 0.6223], ["Zr", 0.4592, 0.8197, 0.7482], ["O", 0.339, 0.0357, 0.994], ["O", 0.2045, 0.2823, 0.0879], ["N", 0.4065, 0.7137, 0.9087], ["O", 0.5605, 0.9673, 0.8512], ["O", 0.5212, 0.2112, 0.8353], ["Zr", 0.9746, 0.0588, 0.8495], ["O", 0.8825, 0.8226, 0.8457], ["O", 0.145, 0.1482, 0.3301], ["O", 0.5106, 0.4978, 0.9753], ["Zr", 0.5557, 0.3195, 0.993], ["Zr", 0.6725, 0.1275, 0.7782], ["N", 0.188, 0.4652, 0.5031], ["O", 0.7926, 0.0462, 0.9085], ["O", 0.4242, 0.5658, 0.1986], ["O", 0.5272, 0.2219, 0.4682], ["O", 0.3229, 0.6638, 0.6923], ["Zr", 0.1191, 0.1117, 0.1284], ["O", 0.2573, 0.2639, 0.5778], ["Zr", 0.4916, 0.039, 0.4994], ["B", 0.7543, 0.9808, 0.6216], ["O", 0.8435, 0.0457, 0.6882], ["Zr", 0.7321, 0.957, 0.2236], ["N", 0.9276, 0.4303, 0.9841], ["Zr", 0.8159, 0.3631, 0.5157], ["O", 0.6728, 0.6964, 0.9933], ["O", 0.129, 0.6999, 0.0201], ["O", 0.0474, 0.0147, 0.5164], ["Zr", 0.9604, 0.1272, 0.3925], ["O", 0.9656, 0.2386, 0.7693], ["O", 0.9955, 0.1784, 0.9959], ["Zr", 0.7755, 0.5523, 0.0514], ["O", 0.596, 0.9026, 0.0975], ["O", 0.7353, 0.2754, 0.9139], ["O", 0.1785, 0.4688, 0.7511], ["O", 0.463, 0.4505, 0.7078], ["O", 0.7891, 0.2106, 0.4004], ["O", 0.7097, 0.3785, 0.1218], ["O", 0.67, 0.8212, 0.3651], ["B", 0.2428, 0.073, 0.3441], ["O", 0.3731, 0.8235, 0.1212], ["O", 0.1671, 0.5344, 0.2477], ["Zr", 0.547, 0.4023, 0.5639], ["O", 0.9848, 0.3661, 0.2108], ["O", 0.3829, 0.4011, 0.4482], ["O", 0.4773, 0.8256, 0.5542], ["Zr", 0.36, 0.5287, 0.8321], ["O", 0.7009, 0.305, 0.6594], ["O", 0.1724, 0.8165, 0.5677], ["Zr", 0.8661, 0.2592, 0.0952], ["O", 0.2411, 0.4768, 0.988]]}, "run_times": ["r²SCAN and HSE06 on the channel in our DFT code, 2 runs (3 to 12 atoms): 8 to 30 s each on 16 vCPUs (AMD EPYC, Intel Xeon).", "melt, quench and vibrations of the glass with PET-MAD, 6 runs (104 atoms): 1,571 to 3,755 s each on 4 vCPUs (AMD EPYC).", "r²SCAN relaxation of the glass in our DFT code, 6 runs (104 atoms): 183 to 572 s each on 16 vCPUs (AMD EPYC).", "levels of the glass in our DFT code, once with HSE06 and twice with dielectric-dependent PBE0, 6 runs (104 atoms): 199 to 357 s each on 16 vCPUs (AMD EPYC, Intel Xeon).", "melt and quench of the film with PET-MAD, 16 runs (127 atoms): 1,242 to 2,470 s each on 4 vCPUs (AMD EPYC, Intel Xeon).", "relaxation of the sheet on the film with PET-MAD and D3, 16 runs (163 atoms): 419 to 796 s each on 4 vCPUs (AMD EPYC).", "r²SCAN+rVV10 relaxation of the stack in our DFT code, 16 runs (163 atoms): 75 to 118 s each on 16 vCPUs (AMD EPYC, Intel Xeon)."]}